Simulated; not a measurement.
{"formula": "AgZn6Al2", "space_group": "C2/m", "property": "Bader charges", "method": {"name": "r²SCAN, with Bader's analysis of the density", "program": "our DFT code", "known_error": "In our tests on over 100 crystals, our DFT code's and VASP's mean charges of an element differed by 0.01 e in the median, and by about 0.3 e at most, in perchlorates, where our DFT code's match a calculation with all the electrons."}, "notes": ["A Bader charge is not an oxidation state: in a salt it's usually smaller, and in an alloy it also counts how the atoms share the space.", "Our own script averages the atoms' charges, and gives any maximum of the density on a bond between two like atoms of a non-metal or metalloid to those atoms.", "Electrons between the atoms, as in an electride, count as an atom's unless the density has a maximum there."], "values": {"mean_charges_e": {"Ag": -1.07, "Zn": -0.19, "Al": 1.1}, "mean_basin_volumes_Å3": {"Ag": 21.4, "Zn": 16.5, "Al": 12.2}}, "structure": {"cell": {"a": 6.956, "b": 11.529, "c": 4.135, "beta": 119.18}, "sites": [["Ag", "2a", 0, 0, 0], ["Zn", "4i", 0.3424, 0, 0.6731], ["Zn", "8j", 0.1587, 0.3462, 0.8335], ["Al", "4h", 0, 0.1485, 0.5]], "relaxed_in": "r²SCAN", "starting_structure": "a calculated one from the Alexandria database"}, "ground_state": {"method": "r²SCAN", "program": "our DFT code", "energy_above_hull_meV_per_atom": 45, "magnetic_order": "none"}, "run_times": {"this_property": ["Our DFT code, r²SCAN single point with Bader charges (9 atoms, 648 k-points): 17 s on 16 vCPUs (AMD EPYC)."]}}